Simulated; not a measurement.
{"formula": "Sr2CrWO6", "space_group": "P2_1/c", "property": "band gap and magnetic moments under pressure", "method": {"name": "r²SCAN+U (U = 1 eV on Cr and 3 eV on W), from cells of slightly less and more volume with the shape and atoms relaxed, at 0 K", "program": "dft", "known_error": "In our tests of r²SCAN on nine mostly stiff crystals without moments, the gap's dE/d ln V was on average 1.0 eV from the measured one and its dE/dP 7 meV per GPa, though a soft crystal's error per GPa can be many times that, and those tests say nothing of a magnet's slopes."}, "notes": ["The slopes leave out spin–orbit coupling, which can change them.", "The remaining notes are on the crystal's structure and ground state.", "The gap in r²SCAN+U may be too narrow, but a U on Mo or W can also open a gap in a crystal that is really a metal.", "The magnetic orders were compared without spin–orbit coupling, which is strong on W, and can change which is lowest.", "r²SCAN+U can choose the wrong magnetic order, or give one to a crystal that really has none."], "caution": "Some of these results are doubtful; see the notes after them.", "structure": {"cell": {"a": 5.555, "b": 5.527, "c": 9.682, "beta": 125.27}, "sites": [["Sr", "4e", 0.2493, 0.0064, 0.7488], ["Cr", "2a", 0, 0, 0], ["W", "2d", 0.5, 0, 0.5], ["O", "4e", 0.2136, -0.0001, 0.2489], ["O", "4e", 0.256, 0.7407, 0.0193], ["O", "4e", 0.2839, 0.2448, 0.017]], "relaxed_in": "r²SCAN+U (U = 1 eV on Cr and 3 eV on W)", "starting_structure": "a calculated one from the Alexandria database"}, "values": {"gap_slope_with_pressure_meV_per_GPa": -17.6, "gap_slope_with_log_volume_eV": 3.17, "least_direct_gap_slope_with_log_volume_eV": null, "log_moment_slope_with_log_volume": 0.37, "hydrostatic_bulk_modulus_GPa": 180}, "ground_state": {"method": "r²SCAN+U", "program": "dft", "energy_above_hull_meV_per_atom": 13, "band_gap_eV": 0.57, "band_gap_with_spin_orbit_eV": 0.58, "magnetic_order": "ferrimagnetic"}, "notes_on_the_results": {"notes": ["With 2% less and more volume (steps of 0.02 in ln V), and the shape and atoms relaxed, in the same magnetic order, the pressure changes by +3.76 and −3.44 GPa, which is a bulk modulus of 180 GPa. Each 1% of volume changes a by 0.30%, b by 0.34% and c by 0.31%, and the angles too.", "The r²SCAN+U gap changes by −64 meV when squeezed and by +63 meV when stretched, so dE/d ln V is 3.17 eV and dE/dP is −17.6 meV per GPa.", "The least direct gap changes by +11 meV when squeezed and by +9 meV when stretched. Those make no single slope. The squeezed side alone gives a dE/d ln V of −0.55 eV and the stretched side 0.44, and neither counts as a result.", "The integral of the spin density's size, which is 0.39 μB per atom, changes by −0.76% when squeezed and by +0.73% when stretched, so d ln m/d ln V is 0.37. The net moment doesn't change.", "Its elastic constants didn't settle whether the structure is mechanically stable, and these results are for it with its symmetry kept.", "The remaining notes are on the crystal's structure and ground state.", "The lowest calculated mixture of competing phases rests on the fitted energy of W, with which that metal's compounds are usually off by 0.1 eV for each of its atoms, and seldom by over 0.3. Alloys and other metal-rich compounds of W are left out in r²SCAN+U, and one of them might lower the mixture."]}, "run_times": {"this_property": ["r²SCAN+U relaxation in a fixed cell, 9 runs (20 atoms, 150 k-points, spin-polarised): from 20 s (1 step) to 77 s (7 steps) on 16 vCPUs (AMD EPYC), summing to 9.1 min.", "r²SCAN+U single point with band energies, 3 runs (20 atoms, 150 k-points, bands at 48 k-points, spin-polarised): 26 to 27 s each on 16 vCPUs (AMD EPYC), summing to 80 s.", "Together these used 2.8 vCPU-hours."]}}